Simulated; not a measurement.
{"formula": "La2Pd3Zn4Ga", "space_group": "P-4m2", "property": "Bader charges", "method": {"name": "r²SCAN, with Bader's analysis of the density", "program": "our DFT code", "known_error": "In our tests on over 100 crystals, our DFT code's and VASP's mean charges of an element differed by 0.01 e in the median, and by about 0.3 e at most, in perchlorates, where our DFT code's match a calculation with all the electrons."}, "notes": ["Sites are numbered by element in the order of the structure's list, and are given only where an element's atoms differ by 0.05 e or more.", "A Bader charge is not an oxidation state: in a salt it's usually smaller, and in an alloy it also counts how the atoms share the space.", "Our own script averages the atoms' charges, and gives any maximum of the density on a bond between two like atoms of a non-metal or metalloid to those atoms.", "Electrons between the atoms, as in an electride, count as an atom's unless the density has a maximum there."], "structure": {"cell": {"a": 4.267, "c": 10.676}, "sites": [["La", "2g", 0, 0.5, 0.2453], ["Pd", "1a", 0, 0, 0], ["Pd", "2g", 0, 0.5, 0.631], ["Zn", "1c", 0.5, 0.5, 0.5], ["Zn", "1d", 0, 0, 0.5], ["Zn", "2g", 0, 0.5, 0.8689], ["Ga", "1b", 0.5, 0.5, 0]], "relaxed_in": "r²SCAN", "starting_structure": "a calculated one from the Alexandria database"}, "values": {"mean_charges_e": {"La": 1.58, "Pd": -0.97, "Zn": 0.0, "Ga": -0.27}, "charges_of_unlike_sites_e": {"Pd1": -0.82, "Pd2": -1.04, "Zn1": 0.14, "Zn2": 0.13, "Zn3": -0.13}, "mean_basin_volumes_Å3": {"La": 22.5, "Pd": 22.6, "Zn": 15.7, "Ga": 18.7}}, "ground_state": {"method": "r²SCAN", "program": "our DFT code", "energy_above_hull_meV_per_atom": 51, "magnetic_order": "none"}, "run_times": {"this_property": ["Our DFT code, r²SCAN single point with Bader charges (10 atoms, 432 k-points): 42 s on 4 vCPUs (AMD EPYC)."]}}